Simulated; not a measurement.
{"formula": "Cs4HSeCl", "space_group": "I4mm", "property": "spin–orbit splittings at the band edges", "method": {"name": "r²SCAN with spin–orbit coupling", "program": "dft", "known_error": "In our tests on 11 semiconductors with no atom heavier than tellurium, r²SCAN's split-off energies were typically 5% under the measured ones (in Carrier and Wei, arXiv:cond-mat/0403409), while its gaps are usually too narrow, and its spin splittings have had only one test against measurement (Sakano et al., arXiv:1205.3005)."}, "notes": ["The bands, and so the gap, were made self-consistent with spin–orbit coupling, with no atom moved.", "Coordinates of k are in the reciprocal axes of the conventional cell.", "The remaining notes are on the crystal's structure and ground state.", "The gap in r²SCAN+rVV10 is typically 20 to 30% too narrow, by our tests."], "values": {"r²SCAN_gap_without_the_coupling_eV": 2.41, "r²SCAN_gap_with_the_coupling_eV": 2.39, "valence_top_at": "zone-boundary point k = (0.5, 0.5, 0.5)", "conduction_bottom_at": "Γ", "valence_spin_splitting_meV": 0, "conduction_spin_splitting_meV": 0, "conduction_spin_splitting_coefficient_α_eV_Å": "under 0.05"}, "structure": {"cell": {"a": 5.423, "c": 18.711}, "sites": [["Cs", "2a", 0, 0, 0], ["Cs", "2a", 0, 0, 0.3579], ["Cs", "4b", 0, 0.5, 0.1689], ["H", "2a", 0, 0, 0.2046], ["Se", "2a", 0, 0, 0.5427], ["Cl", "2a", 0, 0, 0.8128]], "relaxed_in": "r²SCAN+rVV10", "starting_structure": "a calculated one from the Alexandria database"}, "ground_state": {"method": "r²SCAN+rVV10", "program": "dft", "energy_above_hull_meV_per_atom": 61, "magnetic_order": "none"}, "notes_on_the_results": {"notes": ["Without the coupling, neither edge is a threefold level that lies clear of the other bands, so no split-off energy is given.", "Spins at the valence edge: the band's two branches lie within 1 meV of each other. The edge is a valley away from the k-points at which time reversal makes them meet, so it has no linear coefficient.", "Spins at the conduction edge: the band's two branches lie within 1 meV of each other. Near Γ they have no splitting that is linear in k, or one with a coefficient under 0.05 eV Å. The fit gives about 0.039, which is too small to be resolved here."]}, "run_times": {"this_property": ["r²SCAN single point, 2 runs (7 atoms): 11 s (36 k-points) and 14 s (147 k-points) on 4 vCPUs (Intel Xeon).", "r²SCAN single point with band energies, 3 runs (7 atoms, 36 k-points): from 10 s (bands at 16 k-points) to 18 s (bands at 50 k-points) on 4 vCPUs (Intel Xeon), summing to 38 s.", "r²SCAN+SOC single point with band energies (7 atoms, 36 k-points, with a search for the band edges over many further k-points): 30 s on 16 vCPUs (Intel Xeon).", "Together these used 12 vCPU-minutes."]}}